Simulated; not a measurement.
{"formula": "Pd2Au3Sn2", "space_group": "C2/m", "property": "Bader charges", "method": {"name": "r²SCAN, with Bader's analysis of the density", "program": "our DFT code", "known_error": "In our tests on over 100 crystals, our DFT code's and VASP's mean charges of an element differed by 0.01 e in the median, and by about 0.3 e at most, in perchlorates, where our DFT code's match a calculation with all the electrons."}, "notes": ["A Bader charge is not an oxidation state: in a salt it's usually smaller, and in an alloy it also counts how the atoms share the space.", "Our own script averages the atoms' charges, and gives any maximum of the density on a bond between two like atoms of a non-metal or metalloid to those atoms.", "Electrons between the atoms, as in an electride, count as an atom's unless the density has a maximum there.", "The values leave out spin–orbit coupling."], "values": {"mean_charges_e": {"Pd": -0.23, "Au": -0.38, "Sn": 0.79}, "mean_basin_volumes_Å3": {"Pd": 17.5, "Au": 19.6, "Sn": 16.9}}, "structure": {"cell": {"a": 9.712, "b": 4.084, "c": 6.512, "beta": 98.51}, "sites": [["Pd", "4i", 0.4014, 0, 0.2499], ["Au", "2a", 0, 0, 0], ["Au", "4i", 0.1262, 0, 0.4342], ["Sn", "4i", 0.2982, 0, 0.8238]], "relaxed_in": "r²SCAN", "starting_structure": "a calculated one from the Alexandria database"}, "ground_state": {"method": "r²SCAN", "program": "our DFT code", "energy_above_hull_meV_per_atom": 103, "magnetic_order": "none"}, "run_times": {"this_property": ["Our DFT code, r²SCAN single point with Bader charges (7 atoms, 768 k-points): 13 s on 16 vCPUs (Intel Xeon)."]}}